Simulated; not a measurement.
{"material": "amorphous Si₇₈Zr₂₂ oxynitride with 18% N", "family": "silicate glasses and oxynitrides", "design": {"base": "Si", "second": "Zr", "second_percent": 22, "third": null, "third_percent": 0, "fourth": null, "fourth_percent": 0, "nitrogen": 18}, "nominal_atomic_percent": {"N": 11.65, "O": 53.07, "Si": 27.51, "Zr": 7.76}, "method": "One cell of this glass, which learned potentials quenched from the melt and DFT then relaxed. One cell's values scatter about the glass's. Springs kept the hot anions from pairing. So fast a quench leaves more disorder than a real glass has, and the composition may really crystallise or unmix. VASP then calculated the cells in r²SCAN+rVV10 at one k-point, without spin. A cell counts as relaxed if no force is over 0.15 eV/Å. A learned potential proposes how the ions follow a strain or a field, and directions in which it slides are pinned. That can leave one cell's modulus a fifth too high. The moduli are Voigt's averages, an upper bound. Neighbours are counted within 1.32 times the cation's usual distance to its three nearest anions, and their means are over the cations. The mean bond length averages each kind of bond's median. The formation energy is from the elements' crystals and molecules, whose runs had their own cutoff and k-meshes, with no correction. The electrons' responses are plain r²SCAN's. The spectrum is of independent electrons on a finer mesh, with the empty bands raised by HSE06's shift. Tauc's line is fitted where α is 30,000 to 200,000 per cm, and no gap is given where it ends well below the cells' lowest transitions. The index is at 633 nm, from ε∞ in a finite field, with that spectrum's dispersion.", "check_against_measurements": {"summary": "Against measurements on dense films and bulk glasses of oxides and oxynitrides, this method's mean error, and its root-mean-square error in a change, were: density 1% low and 5% (45 cases); Young's modulus 18% low and 21% (29 cases); index 1% high and 3% (34 cases); dielectric constant κ 3% low and 37% (76 cases); Tauc gap 13% low and 23% (31 cases, and 1 with no value). Over amorphous materials of all sorts, they were 1% high and 2% for 50 bond lengths, and 1% high and 13% for 53 coordination numbers. No formation energy or thermal conductivity was compared.", "properties": {"density": {"bar": "met", "least_change_taken_as_resolved": "12%"}, "Young's modulus": {"bar": "missed, with an error in a change of 21% (23% among films), against a bar of 11% and 64% for predicting no change", "least_change_taken_as_resolved": "26%"}, "refractive index": {"bar": "missed, with an error in a change of 4.1% among films, against a bar of 3.5% and 19% for predicting no change", "least_change_taken_as_resolved": "7%"}, "dielectric constant κ": {"bar": "missed, with an error in a change of 37% (45% among films), against a bar of 15% and 90% for predicting no change", "least_change_taken_as_resolved": "57%"}, "Tauc gap": {"bar": "missed, with an error in a change of 23%, against a bar of 9% and 39% for predicting no change", "least_change_taken_as_resolved": "26%"}, "mean bond length": {"bar": "missed, with an error in a change of 2.7% among films, against a bar of 2% and 22% for predicting no change", "least_change_taken_as_resolved": "4%"}, "mean coordination number": {"bar": "missed, with an error in a change of 13% (15% among films), against a bar of 10% and 69% for predicting no change", "least_change_taken_as_resolved": "17%"}}}, "atoms_in_the_cell": {"N": 12, "O": 54, "Si": 28, "Zr": 8}, "density_g_per_cm3": 2.81, "youngs_modulus_gpa": 81.5, "mean_coordination": 4.389, "mean_bond_length_angstrom": 1.784, "formation_energy_ev_per_atom": -2.68, "static_dielectric_constant": 6.079, "refractive_index": 1.67, "tauc_gap_ev": 4.14, "bulk_modulus_gpa": 58.143, "shear_modulus_gpa": 32.178, "electronic_dielectric_constant": 2.72, "hse06_gap_between_levels_at_gamma_ev": 3.676, "failures": [], "structure_from_the_learned_potential": {"cubic_cell_side_angstrom": 11.475, "positions_angstrom": {"N": [[11.169, 9.557, 4.881], [6.89, 9.785, 7.937], [10.342, 8.246, 2.538], [10.499, 6.952, 11.418], [2.114, 11.097, 0.213], [4.024, 10.059, 9.587], [3.153, 4.26, 1.013], [6.84, 4.88, 5.163], [10.181, 9.405, 11.175], [6.088, 0.452, 2.48], [5.253, 5.128, 2.477], [8.337, 7.602, 9.396]], "O": [[9.803, 0.255, 3.771], [4.425, 8.301, 6.505], [5.947, 7.75, 1.69], [7.482, 1.181, 6.951], [1.0, 0.415, 4.623], [10.358, 0.093, 6.365], [11.337, 0.407, 10.376], [7.46, 1.003, 0.274], [3.739, 9.526, 0.929], [6.734, 5.304, 0.267], [11.432, 9.849, 8.737], [7.954, 3.319, 10.672], [2.74, 3.927, 3.552], [1.855, 8.496, 7.027], [4.993, 7.374, 3.958], [3.003, 10.196, 5.418], [8.116, 7.981, 0.53], [1.557, 6.1, 11.276], [7.126, 3.187, 1.696], [11.167, 4.296, 0.462], [9.186, 8.896, 7.059], [11.07, 4.872, 6.875], [3.441, 6.919, 1.665], [2.007, 10.143, 2.991], [10.917, 7.131, 5.194], [2.241, 1.9, 10.407], [6.505, 10.073, 0.527], [1.276, 5.789, 2.371], [4.906, 0.378, 7.109], [11.357, 5.01, 9.552], [4.752, 0.466, 0.036], [2.406, 7.742, 4.594], [7.813, 9.532, 2.726], [7.927, 7.127, 4.685], [9.191, 11.052, 9.199], [5.491, 2.872, 6.564], [5.296, 3.353, 10.469], [9.04, 5.212, 8.317], [3.587, 0.722, 3.851], [0.121, 3.382, 2.822], [4.469, 5.198, 5.826], [0.783, 4.958, 4.755], [9.566, 2.385, 1.215], [7.974, 5.439, 2.678], [0.628, 1.779, 0.942], [8.032, 10.218, 5.191], [4.358, 2.313, 1.995], [6.107, 0.983, 4.799], [7.152, 7.033, 7.376], [6.624, 5.204, 9.19], [9.568, 4.963, 4.683], [10.944, 7.124, 8.139], [5.004, 3.067, 4.029], [1.076, 8.65, 1.279]], "Si": [[4.87, 6.829, 2.445], [2.422, 11.18, 4.268], [2.209, 9.868, 1.366], [2.928, 8.593, 5.85], [11.085, 2.959, 1.341], [1.23, 4.445, 3.333], [1.165, 0.917, 11.15], [6.784, 4.786, 1.808], [10.949, 11.277, 4.883], [3.73, 10.594, 11.085], [8.088, 2.46, 0.574], [5.452, 3.972, 5.388], [9.205, 7.958, 10.812], [6.625, 4.26, 10.497], [4.025, 3.874, 2.546], [7.085, 8.837, 1.39], [7.878, 8.48, 7.967], [5.973, 1.341, 6.437], [10.633, 5.568, 8.244], [5.028, 1.407, 3.426], [2.407, 5.771, 1.128], [7.798, 6.144, 8.651], [10.912, 5.493, 5.403], [6.191, 0.15, 0.841], [0.005, 5.612, 11.048], [10.914, 8.365, 0.932], [10.552, 10.539, 9.905], [8.102, 5.517, 4.303]], "Zr": [[8.603, 11.081, 7.307], [11.366, 8.745, 7.129], [4.873, 10.012, 7.858], [7.766, 11.425, 3.719], [3.773, 2.601, 11.441], [9.209, 8.655, 4.233], [5.732, 6.724, 5.639], [0.694, 8.219, 3.646]]}}, "structure_relaxed_by_dft": {"cubic_cell_side_angstrom": 11.462, "positions_angstrom": {"N": [[11.157, 9.554, 4.891], [6.868, 9.791, 7.9], [10.344, 8.222, 2.553], [10.487, 6.928, 11.414], [2.125, 11.084, 0.217], [4.036, 10.029, 9.582], [3.164, 4.247, 1.005], [6.83, 4.866, 5.137], [10.173, 9.377, 11.161], [6.082, 0.435, 2.476], [5.254, 5.126, 2.477], [8.315, 7.599, 9.385]], "O": [[9.798, 0.249, 3.758], [4.413, 8.272, 6.493], [5.944, 7.738, 1.685], [7.447, 1.185, 6.967], [1.001, 0.429, 4.627], [10.34, 0.111, 6.361], [11.302, 0.409, 10.404], [7.461, 1.001, 0.265], [3.747, 9.511, 0.945], [6.728, 5.297, 0.255], [11.406, 9.863, 8.727], [7.968, 3.322, 10.651], [2.736, 3.918, 3.542], [1.851, 8.503, 7.029], [4.971, 7.385, 3.946], [2.999, 10.165, 5.395], [8.118, 7.952, 0.546], [1.558, 6.1, 11.248], [7.124, 3.183, 1.689], [11.178, 4.275, 0.467], [9.167, 8.898, 7.059], [11.075, 4.884, 6.865], [3.435, 6.909, 1.655], [1.996, 10.13, 2.994], [10.867, 7.151, 5.21], [2.227, 1.888, 10.376], [6.516, 10.053, 0.509], [1.274, 5.774, 2.341], [4.858, 0.381, 7.103], [11.337, 4.989, 9.546], [4.755, 0.456, 0.036], [2.388, 7.698, 4.596], [7.804, 9.517, 2.727], [7.911, 7.114, 4.683], [9.153, 11.037, 9.213], [5.46, 2.871, 6.545], [5.308, 3.32, 10.457], [9.031, 5.214, 8.304], [3.579, 0.724, 3.843], [0.11, 3.382, 2.845], [4.466, 5.209, 5.794], [0.792, 5.015, 4.734], [9.566, 2.371, 1.213], [7.98, 5.445, 2.659], [0.653, 1.774, 0.969], [8.02, 10.201, 5.189], [4.354, 2.301, 1.98], [6.094, 0.983, 4.793], [7.139, 7.032, 7.364], [6.613, 5.188, 9.162], [9.563, 4.958, 4.678], [10.926, 7.126, 8.149], [4.997, 3.061, 4.007], [1.076, 8.642, 1.284]], "Si": [[4.862, 6.822, 2.436], [2.418, 11.174, 4.266], [2.212, 9.853, 1.368], [2.919, 8.564, 5.842], [11.083, 2.949, 1.359], [1.232, 4.45, 3.328], [1.163, 0.916, 11.147], [6.78, 4.787, 1.801], [10.939, 11.274, 4.883], [3.741, 10.574, 11.079], [8.09, 2.458, 0.568], [5.44, 3.97, 5.37], [9.192, 7.934, 10.803], [6.623, 4.248, 10.474], [4.028, 3.866, 2.538], [7.084, 8.819, 1.39], [7.853, 8.482, 7.959], [5.94, 1.336, 6.434], [10.626, 5.565, 8.238], [5.023, 1.402, 3.411], [2.415, 5.756, 1.106], [7.783, 6.14, 8.636], [10.898, 5.509, 5.396], [6.197, 0.143, 0.832], [0.009, 5.595, 11.04], [10.902, 8.344, 0.938], [10.523, 10.531, 9.914], [8.095, 5.505, 4.289]], "Zr": [[8.591, 11.09, 7.317], [11.344, 8.746, 7.13], [4.843, 9.996, 7.837], [7.76, 11.418, 3.721], [3.767, 2.577, 11.413], [9.2, 8.645, 4.249], [5.734, 6.729, 5.618], [0.7, 8.231, 3.637]]}}, "run_times": ["melt and quench on the learned potential PET-MAD-S 1.6 (with VASP's single points, to correct its pressure), 6 runs (102 to 105 atoms): 5,283 to 7,273 s each on 4 vCPUs (AMD EPYC).", "r²SCAN+rVV10 relaxation in VASP, 6 runs (102 to 105 atoms): 260 to 971 s each on 16 vCPUs (AMD EPYC, Intel Xeon).", "r²SCAN response to a field in VASP, 4 runs (102 atoms): 1,572 to 2,580 s each on 16 vCPUs (AMD EPYC).", "r²SCAN+rVV10 force constants in VASP, 4 runs (102 atoms): 551 to 686 s each on 16 vCPUs (AMD EPYC, Intel Xeon).", "r²SCAN+rVV10 elastic constants in VASP, 6 runs (102 to 105 atoms): 635 to 1,206 s each on 16 vCPUs (AMD EPYC, Intel Xeon).", "HSE06 levels in VASP, 4 runs (102 atoms): 174 to 225 s each on 16 vCPUs (AMD EPYC, Intel Xeon).", "r²SCAN optical spectrum in VASP, 4 runs (102 atoms): 395 to 782 s each on 16 vCPUs (AMD EPYC, Intel Xeon).", "r²SCAN response to a field in VASP (again, by damped steps, as the Born charges had missed their sum rule) (102 atoms): 1,278 s on 16 vCPUs (Intel Xeon)."]}